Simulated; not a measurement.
{"material": "amorphous SiO₂/largely crystalline HfO₂ with an oxide layer of 75% Ge and 25% Pr", "family": "dipole layers between amorphous silica and largely crystalline hafnia", "design": {"dopant": "Ge", "codopant": "Pr", "share": 25}, "added_cations_1e14_per_cm2": {"Ge": 5.44, "Pr": 1.81}, "method": "Learned potentials made this structure. NEP89 quenched the two films, and PET-MAD relaxed them, and then, with every mass set to 25 u, melted the middle of the stack at 5000 K, held it at 3200 K for 4.5 ps, cooled it to 1400 K in 9 ps and then to 100 K, and relaxed it. r²SCAN in our DFT code at 500 eV (PAW, Γ point, dipole correction) then relaxed it for up to 12 steps, towards 0.12 eV/Å. Atoms tagged 0 stayed where the potentials put them, and those tagged 2 moved as one body. The undoped stacks' and crystalline oxides' values were calculated beforehand in our DFT code, with the same PAW files. A threshold shift is the vacuum step of a blank, which is the same stack with a layer of HfO₂, less this stack's. The learned potential is poor for open 4f shells, so it melted La in place of Pr, and only the DFT relaxation tells the two apart. There Pr is trivalent, with its 4f electrons held in the core, so their levels are left out of the gap.", "check_against_measurements": "This method missed its check: for six elements, differences between mean shifts were 0.32 V off, where 0.25 was allowed and predicting no change gives 0.44. That supports a large change's direction, and not its size. The other quantities are unchecked. No measured shift was compared for Ge. No measured shift was compared for Pr.", "limits": "There is no silicon channel, gate metal or fixed charge, and the layer was put at the interface by hand. The potentials have no explicit long-range electrostatics. PET-MAD's energies favour large dipoles more than r²SCAN's do, so it probably exaggerates differences between layers. The slab's free faces can set its gap. The melt's height is fixed by an assumed volume for each oxide, which the added thickness mostly repeats.", "note": "This is one small glass. Its step scatters from glass to glass by 0.6 to 1.2 V, depending on the layer, so only the mean of many is a prediction. A state's shares are as our DFT code divides it among the atoms, and another division would give other shares.", "caution": "Some of these results are doubtful; see the notes after them.", "zero_of_the_shifts": "The blank only adds HfO₂ to HfO₂, which should shift nothing, yet its vacuum step lies 0.26 ± 0.05 V from that of the stack with no layer, for an unknown cause. So the zero of these shifts is unsure by about that much, and those from the blank were mostly more negative than the measured ones. This layer's mean shift is negative from the blank and positive from the stack with no layer, so the calculation doesn't show which way it moves a threshold.", "threshold_shift_of_all_cells_V": {"mean": -0.194, "standard_error": 0.071, "cells": 126, "mean_from_the_stack_with_no_layer": 0.079}, "r2SCAN": {"vacuum_step_hafnia_less_silica_eV": -0.626, "slab_gap_eV": 2.941, "highest_filled_state_shares": {"O": 0.97, "Si": 0.0, "Hf": 0.03, "Ge": 0.0, "Pr": 0.0}, "lowest_empty_state_shares": {"O": 0.58, "Si": 0.03, "Hf": 0.05, "Ge": 0.33, "Pr": 0.01}, "threshold_shift_V": -0.39, "largest_force_left_eV_per_angstrom": 0.099, "dopants": {"Ge": {"effective_coordination_number": 4.02, "oxygen_bond_angstrom": 1.771, "share_of_its_oxygens_on_Si": 0.38, "share_of_its_oxygens_on_Hf": 0.43}, "Pr": {"effective_coordination_number": 6.63, "oxygen_bond_angstrom": 2.466, "share_of_its_oxygens_on_Si": 0.31, "share_of_its_oxygens_on_Hf": 0.62}}, "Si_O_Si_bridges": 43, "oxygens_on_one_Si": 10, "O_O_bonds": 0}, "structure_from_the_learned_potentials": {"cell_angstrom": [10.5, 10.5, 29.0], "elements": "O Si O O O Si Si Si Si O O Si O O O O Si O O O O O O Si O Si O O O O O Si O O O O Si O O Si O O Si O Si Si O O O Si Si Si Si O Si Si O Si O O O Si Si O O O O O O O O O O Hf O O O Hf Hf Hf O O O Hf O O O O Hf Hf Hf Hf O Hf Hf O O O O O Hf Hf O O O Hf Hf Hf O O O O O O O Hf O O O O O O O Hf O O Hf Hf Hf O O Hf O O O O Hf O O O O O O Hf Ge O O O Ge O O Ge O O Ge O O Ge O O O Ge O O O Pr Pr", "tags": "10011101111111000001100011010111011110101011100001010001110100000111000122221112212121111111212211222121222122221112111221121212211122112211221211111111111111111111111", "positions_angstrom": [[4.222, 3.056, 10.344], [4.524, 10.298, 5.744], [1.972, 4.996, 6.29], [2.965, 10.473, 9.45], [1.905, 4.295, 10.526], [4.492, 2.239, 11.698], [3.104, 3.962, 6.86], [2.528, 3.668, 13.785], [6.125, 9.221, 11.041], [0.667, 8.393, 10.314], [9.306, 6.637, 10.24], [0.532, 8.891, 11.843], [8.244, 6.23, 12.715], [7.472, 2.592, 9.956], [4.598, 0.019, 7.382], [3.506, 0.895, 5.081], [0.924, 6.164, 6.755], [7.426, 4.479, 6.137], [9.435, 8.549, 8.454], [0.301, 5.645, 14.7], [8.704, 1.518, 12.089], [1.912, 10.171, 6.686], [0.801, 6.593, 8.324], [9.848, 1.529, 6.088], [0.805, 7.609, 12.769], [7.95, 6.531, 11.106], [3.828, 8.836, 5.52], [9.964, 3.72, 11.292], [4.62, 3.964, 6.193], [2.774, 5.195, 13.304], [4.1, 5.54, 10.974], [10.318, 7.482, 9.292], [3.237, 8.404, 8.038], [6.765, 0.184, 10.874], [5.412, 4.974, 13.376], [4.185, 7.254, 13.063], [2.416, 0.486, 10.862], [7.57, 10.186, 7.337], [9.184, 8.07, 14.684], [2.565, 8.672, 6.564], [3.821, 2.886, 13.113], [9.697, 3.078, 6.495], [5.006, 8.457, 13.788], [5.431, 9.32, 12.485], [4.136, 5.738, 12.609], [2.15, 1.126, 5.964], [9.974, 0.565, 7.401], [9.91, 5.659, 6.371], [6.497, 2.114, 6.724], [3.409, 4.426, 9.952], [7.138, 0.727, 6.154], [7.98, 1.222, 10.648], [8.919, 4.444, 6.843], [8.658, 4.427, 8.461], [4.135, 9.626, 8.667], [7.364, 4.1, 9.375], [5.197, 9.053, 9.717], [0.949, 3.208, 11.243], [6.092, 4.233, 8.339], [1.698, 9.999, 11.919], [2.488, 2.455, 6.86], [8.942, 10.105, 8.219], [6.124, 3.7, 6.796], [1.508, 7.546, 6.081], [8.492, 1.073, 5.309], [7.177, 5.212, 10.549], [8.923, 0.36, 9.654], [1.272, 3.104, 12.928], [3.309, 4.565, 8.325], [6.03, 0.002, 5.208], [0.724, 1.404, 5.231], [1.414, 1.755, 10.669], [3.631, 2.71, 22.101], [5.381, 3.827, 22.383], [0.134, 5.237, 21.901], [5.374, 5.198, 23.851], [0.706, 9.997, 17.33], [0.179, 1.366, 16.478], [7.026, 9.446, 19.686], [7.134, 1.244, 23.492], [7.132, 10.487, 21.91], [10.225, 4.164, 18.666], [1.88, 10.448, 23.864], [7.865, 2.287, 18.747], [7.128, 7.961, 22.093], [7.492, 4.347, 18.209], [6.698, 0.761, 18.956], [8.939, 9.497, 20.235], [0.365, 2.556, 19.715], [3.69, 4.448, 19.604], [0.282, 9.796, 19.309], [0.088, 6.008, 19.618], [3.619, 5.238, 21.901], [9.136, 4.837, 16.959], [8.885, 3.826, 22.385], [8.878, 5.2, 23.852], [1.42, 2.434, 17.768], [3.201, 7.916, 17.518], [8.886, 10.448, 23.862], [5.382, 10.449, 23.865], [5.379, 9.079, 22.392], [3.608, 0.394, 19.76], [3.628, 10.486, 21.908], [2.46, 8.986, 19.974], [0.134, 2.711, 22.103], [3.625, 6.489, 23.486], [1.882, 3.828, 22.389], [6.84, 5.795, 19.682], [0.133, 10.488, 21.904], [0.127, 7.962, 22.096], [5.385, 2.391, 23.912], [1.874, 7.641, 23.916], [8.714, 6.049, 20.106], [3.636, 0.201, 17.719], [5.569, 4.129, 20.244], [3.632, 1.241, 23.492], [6.357, 7.809, 14.455], [6.947, 7.664, 18.878], [8.901, 2.829, 20.361], [1.884, 2.39, 23.919], [5.379, 7.638, 23.914], [9.981, 3.348, 15.99], [1.601, 0.841, 19.924], [7.126, 6.491, 23.481], [0.265, 7.896, 19.292], [7.124, 5.237, 21.897], [3.23, 2.294, 17.085], [8.879, 9.079, 22.388], [0.133, 1.24, 23.492], [3.62, 4.308, 17.606], [9.704, 1.256, 18.491], [2.663, 9.541, 16.288], [7.135, 2.712, 22.098], [8.875, 7.641, 23.913], [3.886, 2.294, 19.125], [1.863, 3.779, 20.327], [1.877, 9.079, 22.389], [3.627, 7.962, 22.102], [8.027, 5.6, 15.387], [2.224, 6.089, 19.259], [1.878, 5.199, 23.863], [8.882, 2.391, 23.919], [5.115, 9.413, 20.277], [0.127, 6.493, 23.486], [8.993, 0.316, 13.361], [3.804, 0.825, 11.638], [2.109, 0.975, 15.763], [10.029, 1.037, 14.529], [7.849, 6.965, 14.344], [7.438, 0.209, 14.256], [7.109, 7.917, 11.02], [7.094, 1.607, 15.282], [5.985, 2.377, 12.273], [1.543, 8.011, 15.429], [3.293, 7.545, 19.242], [7.985, 1.676, 16.723], [2.6, 3.59, 15.36], [0.294, 7.363, 14.419], [4.126, 9.219, 14.89], [10.422, 6.23, 17.417], [5.357, 2.18, 15.244], [5.697, 3.285, 13.789], [4.663, 6.455, 19.592], [7.418, 3.114, 14.321], [9.593, 9.511, 12.345], [2.06, 5.827, 16.588], [9.479, 3.972, 13.556]]}, "structure_after_r2SCAN": {"cell_angstrom": [10.5, 10.5, 29.0], "elements": "O Si O O O Si Si Si Si O O Si O O O O Si O O O O O O Si O Si O O O O O Si O O O O Si O O Si O O Si O Si Si O O O Si Si Si Si O Si Si O Si O O O Si Si O O O O O O O O O O Hf O O O Hf Hf Hf O O O Hf O O O O Hf Hf Hf Hf O Hf Hf O O O O O Hf Hf O O O Hf Hf Hf O O O O O O O Hf O O O O O O O Hf O O Hf Hf Hf O O Hf O O O O Hf O O O O O O Hf Ge O O O Ge O O Ge O O Ge O O Ge O O O Ge O O O Pr Pr", "tags": "10011101111111000001100011010111011110101011100001010001110100000111000122221112212121111111212211222121222122221112111221121212211122112211221211111111111111111111111", "positions_angstrom": [[4.189, 2.937, 10.234], [4.524, 10.298, 5.744], [1.972, 4.996, 6.29], [2.972, 10.465, 9.455], [1.932, 4.289, 10.499], [4.47, 2.176, 11.622], [3.104, 3.962, 6.86], [2.549, 3.755, 13.664], [6.217, 9.211, 10.917], [0.717, 8.381, 10.265], [9.366, 6.591, 10.199], [0.524, 8.833, 11.798], [8.339, 6.237, 12.636], [7.499, 2.594, 9.932], [4.598, 0.019, 7.382], [3.506, 0.895, 5.081], [0.924, 6.164, 6.755], [7.426, 4.479, 6.137], [9.435, 8.549, 8.454], [0.414, 5.522, 14.606], [8.709, 1.445, 12.064], [1.912, 10.171, 6.686], [0.801, 6.593, 8.324], [9.848, 1.529, 6.088], [0.849, 7.547, 12.692], [8.005, 6.525, 11.046], [3.828, 8.836, 5.52], [9.951, 3.664, 11.169], [4.62, 3.964, 6.193], [2.876, 5.293, 13.248], [4.194, 5.441, 10.898], [10.335, 7.486, 9.273], [3.237, 8.404, 8.038], [6.768, 0.192, 10.641], [5.506, 4.949, 13.302], [4.448, 7.26, 12.826], [2.393, 0.457, 10.868], [7.57, 10.186, 7.337], [9.372, 7.991, 14.671], [2.565, 8.672, 6.564], [3.822, 2.969, 12.948], [9.697, 3.078, 6.495], [5.238, 8.425, 13.648], [5.697, 9.359, 12.418], [4.261, 5.726, 12.509], [2.15, 1.126, 5.964], [9.974, 0.565, 7.401], [9.91, 5.659, 6.371], [6.497, 2.114, 6.724], [3.435, 4.358, 9.923], [7.138, 0.727, 6.154], [8.01, 1.22, 10.602], [8.919, 4.444, 6.843], [8.658, 4.427, 8.461], [4.135, 9.626, 8.667], [7.369, 4.098, 9.368], [5.186, 8.995, 9.688], [0.948, 3.202, 11.168], [6.092, 4.233, 8.339], [1.624, 10.0, 11.908], [2.488, 2.455, 6.86], [8.942, 10.105, 8.219], [6.124, 3.7, 6.796], [1.508, 7.546, 6.081], [8.492, 1.073, 5.309], [7.196, 5.207, 10.54], [8.997, 0.371, 9.642], [1.268, 3.19, 12.85], [3.309, 4.565, 8.325], [6.03, 0.002, 5.208], [0.724, 1.404, 5.231], [1.434, 1.747, 10.64], [4.034, 2.446, 21.734], [5.784, 3.562, 22.015], [0.537, 4.973, 21.533], [5.777, 4.933, 23.484], [1.031, 9.916, 17.087], [0.511, 1.259, 16.206], [7.375, 9.299, 19.319], [7.537, 0.98, 23.125], [7.534, 10.223, 21.543], [10.699, 4.15, 18.336], [2.283, 10.183, 23.497], [8.073, 2.227, 18.559], [7.531, 7.697, 21.726], [7.92, 4.302, 17.937], [6.91, 0.692, 18.866], [9.283, 9.326, 19.884], [0.74, 2.472, 19.332], [4.108, 4.31, 19.284], [0.631, 9.697, 19.076], [0.469, 5.955, 19.362], [4.022, 4.973, 21.533], [9.535, 4.77, 16.697], [9.287, 3.561, 22.018], [9.28, 4.936, 23.485], [1.74, 2.326, 17.466], [3.614, 7.823, 17.278], [9.289, 10.184, 23.495], [5.784, 10.184, 23.498], [5.781, 8.814, 22.025], [3.989, 0.296, 19.449], [4.031, 10.222, 21.541], [2.851, 8.868, 19.709], [0.536, 2.446, 21.736], [4.027, 6.224, 23.119], [2.284, 3.564, 22.022], [7.255, 5.685, 19.363], [0.536, 10.224, 21.537], [0.53, 7.698, 21.729], [5.788, 2.126, 23.544], [2.276, 7.377, 23.548], [9.109, 6.061, 19.849], [3.968, 0.11, 17.422], [6.015, 3.89, 19.856], [4.035, 0.977, 23.125], [6.524, 7.748, 14.395], [7.336, 7.526, 18.479], [9.304, 2.864, 20.008], [2.287, 2.126, 23.552], [5.782, 7.374, 23.547], [10.126, 3.159, 15.7], [1.993, 0.744, 19.592], [7.529, 6.227, 23.114], [0.72, 7.825, 18.993], [7.527, 4.972, 21.529], [3.577, 2.208, 16.774], [9.282, 8.814, 22.021], [0.536, 0.975, 23.125], [4.021, 4.218, 17.289], [9.948, 1.205, 18.172], [2.91, 9.454, 16.097], [7.538, 2.447, 21.731], [9.277, 7.376, 23.546], [4.244, 2.188, 18.774], [2.286, 3.602, 19.977], [2.28, 8.814, 22.022], [4.029, 7.697, 21.734], [8.21, 5.484, 15.222], [2.659, 5.996, 18.997], [2.281, 4.934, 23.495], [9.285, 2.127, 23.552], [5.455, 9.099, 19.882], [0.53, 6.228, 23.118], [9.033, 0.189, 13.282], [3.775, 0.763, 11.672], [2.407, 0.881, 15.464], [10.209, 0.712, 14.397], [8.023, 6.924, 14.296], [7.495, 0.132, 14.199], [7.192, 7.908, 10.858], [7.101, 1.554, 15.152], [5.971, 2.305, 12.172], [1.825, 7.87, 15.246], [3.777, 7.458, 19.012], [7.925, 1.667, 16.602], [2.694, 3.594, 15.219], [0.468, 7.253, 14.372], [4.335, 9.185, 14.702], [10.761, 6.223, 17.179], [5.35, 2.139, 15.109], [5.732, 3.253, 13.663], [5.11, 6.293, 19.322], [7.438, 3.04, 14.182], [9.53, 9.37, 12.229], [2.427, 5.796, 16.448], [9.475, 3.961, 13.431]]}, "notes_on_the_results": {"known_limit": "Where our DFT code holds a lanthanide's 4f shell in the core, it uses pslibrary's PAW files with an added f projector. That projector was set by agreement with VASP, so a repeat in VASP isn't wholly independent. "}, "run_times": ["melt and quench of 2 cells with the learned potential PET-MAD, 64 runs (167 atoms): 2,354 to 7,652 s each on 4 vCPUs (AMD EPYC, Intel Xeon).", "r²SCAN relaxation in our DFT code, 128 runs (167 atoms): 115 to 1,089 s each on 16 vCPUs (AMD EPYC, Intel Xeon).", "HSE06 single point in our DFT code, 4 runs (167 atoms): 449 to 905 s each on 16 vCPUs (AMD EPYC, Intel Xeon)."]}